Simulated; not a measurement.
{"formula": "GaUCl6", "space_group": "C2/m", "property": "effective masses", "method": {"name": "r²SCAN+rVV10 without spin–orbit coupling or phonons, as the bare bands' conductivity masses, averaged over each edge's carriers at 300 K", "program": "The DFT code and BoltzTraP2 26.3.1"}, "notes": ["A carrier's mass is the harmonic mean over directions.", "The distance to the next band is the least at one k-point, among the states within 0.1 eV of the edge.", "The masses are averaged over magnetic domains.", "The moments are held in their order, which a real crystal may have lost at 300 K. Another order, even of nearly the same energy, can halve or double a heavy mass.", "Values are capped at 50 mₑ. A heavier mass is only rough, and the interpolation's noise can make it far too light.", "In reality an actinide's 5f bands are much changed by spin–orbit coupling and by correlation, which are left out, so the figures for any edge that is made of them are only a rough guide.", "The remaining notes are on the crystal's structure and ground state.", "A partly filled 5f shell has several states in r²SCAN, and a calculation can end in one that is up to 0.1 eV per atom above the lowest, with another gap and another ranking of the magnetic orders. In our tests against measurement, r²SCAN bound uranium's fluorides and chlorides too strongly, by 0.06 to 0.24 eV per atom, and most at its highest valences.", "The ground state's moments on uranium are the spins alone, without the orbital moments that spin–orbit coupling brings. The real moments on uranium, and their order, may be quite different, or they may vanish.", "r²SCAN puts the filled 5f levels of uranium too high and the empty ones too low, so the real gap may be much wider than r²SCAN's, as it was by 1.5 to 2 eV in our tests of three dioxides.", "With spin–orbit coupling a gap in r²SCAN+rVV10 is usually too narrow, so it needn't be nearer the real one than the gap without.", "r²SCAN+rVV10 can choose the wrong magnetic order, or give one to a crystal that really has none."], "caution": "Some of these results are doubtful; see the notes after them.", "values": {"electron_mass_mₑ": 9.7, "electron_masses_by_direction_mₑ": {"along c": 3.5, "along b": "over 50", "normal to the bc plane": "over 50"}, "electron_mass_within_layers_mₑ": 6.7, "electron_density_of_states_mass_mₑ": 10, "effective_density_of_conduction_states_at_300_K_per_cm3": 8.4e+20, "distance_to_the_next_conduction_band_of_its_spin_eV": 0.01, "hole_mass_mₑ": 2.8, "hole_masses_by_direction_mₑ": {"at 7° from [101]": 1.6, "at 9° from [10−1]": 2.3, "along b": "over 50"}, "hole_mass_within_layers_mₑ": 1.9, "hole_density_of_states_mass_mₑ": 4.9, "effective_density_of_valence_states_at_300_K_per_cm3": 2.7e+20, "distance_to_the_next_valence_band_of_its_spin_eV": 0.0}, "structure": {"cell": {"a": 6.938, "b": 10.63, "c": 6.663, "beta": 104.55}, "sites": [["Ga", "2a", 0, 0, 0], ["U", "2d", 0, 0.5, 0.5], ["Cl", "4i", 0.2397, 0, 0.7054], ["Cl", "8j", 0.1996, 0.336, 0.7419]], "relaxed_in": "r²SCAN+rVV10", "starting_structure": "a calculated one from the Alexandria database"}, "ground_state": {"method": "r²SCAN+rVV10", "program": "dft", "energy_above_hull_meV_per_atom": 160, "magnetic_order": "antiferromagnetic"}, "notes_on_the_results": {"notes": ["Electrons: 3.47 mₑ along c, 88 along b and 110 normal to the bc plane, with a harmonic mean of 9.74. Within the layers the mass runs from 3.47 mₑ along c to 110 normal to the bc plane, with a harmonic mean of 6.74, or 6.50 with the heavier counted as 50. Their density-of-states mass, with all bands and valleys, is 10.4 mₑ. At the edge's own wavevector, the next band of its spin lies 0.12 eV higher. Among the states within 0.1 eV of the edge, that vertical distance falls to about 0.01 eV.", "Holes: 1.56 mₑ at 7° from [101], 2.31 at 9° from [10−1] and 98 along b, with a harmonic mean of 2.77. Within the layers the mass runs from 1.56 mₑ at 7° from [101] to 2.31 at 9° from [10−1], with a harmonic mean of 1.87. Their density-of-states mass, with all bands and valleys, is 4.91 mₑ. At the edge's own wavevector, the next band of its spin lies 0.10 eV lower. Among the states within 0.1 eV of the edge, that vertical distance falls to zero.", "The magnetic cell is twice as large as the crystal's primitive cell. That folds the bands, so the next band can be the same one, brought from another wavevector."], "on_the_method": {"known_error": "We have no test on magnets or on bands as narrow as its electrons', whose masses depend strongly on the functional, and whose real carriers often hop as small polarons."}}, "run_times": {"this_property": ["r²SCAN+rVV10 single point with band energies, 6 runs (16 atoms, 90 k-points, spin-polarised): from 24 s (bands at 61 k-points) to 2.0 min (bands at 320 k-points) on 16 vCPUs, summing to 4.8 min.", "BoltzTraP2, band interpolation and Boltzmann transport (16 atoms, 24 bands, 584 irreducible k-points): 9 s on 4 vCPUs (AMD EPYC).", "Together these used 78 vCPU-minutes."]}}